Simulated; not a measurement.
{"formula": "Zr2AsSe6", "space_group": "C2/m", "property": "one free layer's structure and bands, and the energy to peel it off the crystal", "method": {"name": "r²SCAN+rVV10", "program": "dft", "known_error": "In our tests its exfoliation energies lay within the wide scatter of measurements for three crystals and 35% under the one measurement for a fourth, and of gapless layers only graphene has been compared, whose work function it put 0.3 eV too low."}, "notes": ["The layer's values leave out spin–orbit coupling.", "The shortest contact between the crystal's layers is Se–Se.", "The layer was relaxed with about 14 Å of vacuum between its images, keeping its symmetry, and wasn't tested for distortions or unstable vibrations. Its cell is converged to about 0.3% by its stress, with any steps made between relaxations in fixed cells.", "The space group and the ground state are the bulk crystal's, as are the sizes of the errors in the later notes, though their warnings about the method hold for the layer too."], "caution": "Some of these results are doubtful; see the notes after them.", "structure": {"free_layer": {"layer_group_in_its_standard_setting": "c2/m11", "cell": {"a": 3.685, "b": 10.087, "gamma": 100.52}, "columns": ["element", "x", "y", "height_Å"], "atoms": [["Zr", 0.6676, 0.3352, -0.029], ["Zr", 0.3324, 0.6648, 0.029], ["As", 0.0, 0.0, 0.0], ["Se", 0.2249, 0.4498, -1.631], ["Se", 0.5546, 0.1092, -1.537], ["Se", 0.8906, 0.7812, -1.51], ["Se", 0.1094, 0.2188, 1.51], ["Se", 0.4454, 0.8908, 1.537], ["Se", 0.7751, 0.5502, 1.631]], "relaxed_in": "r²SCAN+rVV10"}, "bulk_crystal": {"cell": {"a": 16.984, "b": 3.701, "c": 7.485, "beta": 103.37}, "sites": [["Zr", "4i", 0.3335, 0, 0.6618], ["As", "2a", 0, 0, 0], ["Se", "4i", 0.1606, 0, 0.0793], ["Se", "4i", 0.1705, 0, 0.6007], ["Se", "4i", 0.4969, 0, 0.7455]], "relaxed_in": "r²SCAN+rVV10", "starting_structure": "a guess, made by putting other elements into a known structure and scaling its cell"}}, "values": {"exfoliation_energy_meV_per_Å2": 17.4, "exfoliation_energy_meV_per_atom": 71, "exfoliation_energy_from_a_better_stacking_meV_per_Å2": 19.4, "layer_band_gap_eV": 0.0, "layer_states_at_fermi_level_per_eV_per_atom": 0.33, "layer_work_function_eV": 6.08, "layer_magnetic_order": "none", "layer_thickness_between_outermost_nuclei_Å": 3.26, "layer_strain_when_freed_percent": {"least": -0.4, "greatest": -0.2}, "layer_spacing_in_the_crystal_Å": 6.22, "shortest_contact_between_layers_Å": 3.62}, "ground_state": {"method": "r²SCAN+rVV10", "program": "dft", "energy_above_hull_meV_per_atom": 108, "magnetic_order": "none"}, "notes_on_the_results": {"notes": ["By an estimate from runs of rigid layers, the crystal would gain 2.0 meV/Å² by sliding its layers to another stacking."]}, "run_times": {"this_property": ["r²SCAN+rVV10 single point, 12 runs (9 atoms): from 11 s (90 k-points, cell with vacuum) to 40 s (990 k-points) on 16 vCPUs (AMD EPYC), summing to 6.0 min.", "r²SCAN+rVV10 relaxation in a fixed cell, 4 runs (9 atoms, 90 k-points, cell with vacuum): from 12 s (5 steps) to 18 s (4 steps) on 16 vCPUs (AMD EPYC), summing to 63 s.", "r²SCAN+rVV10 single point with band energies (9 atoms, 90 k-points, bands at 96 k-points, cell with vacuum): 25 s on 16 vCPUs (AMD EPYC).", "Together these used 2.0 vCPU-hours."]}}